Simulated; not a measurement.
{"formula": "Ba3SrAu4", "space_group": "Im-3m", "property": "Bader charges", "method": {"name": "r²SCAN, with Bader's analysis of the density", "program": "our DFT code", "known_error": "In our tests on over 100 crystals, our DFT code's and VASP's mean charges of an element differed by 0.01 e in the median, and by about 0.3 e at most, in perchlorates, where our DFT code's match a calculation with all the electrons."}, "notes": ["A Bader charge is not an oxidation state: in a salt it's usually smaller, and in an alloy it also counts how the atoms share the space.", "Our own script averages the atoms' charges, and gives any maximum of the density on a bond between two like atoms of a non-metal or metalloid to those atoms.", "Electrons between the atoms, as in an electride, count as an atom's unless the density has a maximum there.", "The values leave out spin–orbit coupling."], "values": {"mean_charges_e": {"Ba": 1.22, "Sr": 1.38, "Au": -1.26}, "mean_basin_volumes_Å3": {"Ba": 26.9, "Sr": 20.8, "Au": 36.2}}, "structure": {"cell": {"a": 7.894}, "sites": [["Ba", "6b", 0, 0.5, 0.5], ["Sr", "2a", 0, 0, 0], ["Au", "8c", 0.25, 0.25, 0.25]], "relaxed_in": "r²SCAN", "starting_structure": "a calculated one from the Alexandria database"}, "ground_state": {"method": "r²SCAN", "program": "our DFT code", "energy_above_hull_meV_per_atom": 39, "magnetic_order": "none"}, "run_times": {"this_property": ["Our DFT code, r²SCAN single point with Bader charges (8 atoms, 8×8×8 k-mesh): 14 s on 4 vCPUs (AMD EPYC)."]}}